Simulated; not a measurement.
{"formula": "CuMg2AlSe4", "space_group": "I-42m", "property": "Seebeck coefficient against doping and temperature", "of": {"carriers": "electrons"}, "method": {"name": "Boltzmann equation at a constant relaxation time, on HSE06's bands with spin–orbit coupling, as our own script fitted them to its levels and r²SCAN's", "program": "The DFT code and BoltzTraP2 26.3.1"}, "notes": ["BoltzTraP2 interpolated the bands from 111 k-points that symmetry leaves distinct, and misses further points near the edges by about 3 meV.", "Each mass is that of one parabolic band with as many electrons and the same conductivity or Seebeck coefficient.", "The values without an axis are for grains of all orientations side by side.", "While one sign of carrier conducts, the coefficient depends on how the relaxation time changes with energy, and not on its length. The second set of values has scattering in proportion to the density of states, which in doped crystals missed measurements by more, nearly always falling short, and sometimes had the wrong sign.", "Doping only moves the Fermi level in the static crystal's bands, which is crude at 10²¹ per cm³. Phonon drag and polarons are left out, and whether the crystal can be so doped or so heated isn't calculated.", "The remaining notes are on the crystal's structure and ground state.", "r²SCAN puts Cu's and Ag's filled d levels too high, so such a compound's gap is typically 0.6 to 1.1 eV too narrow, and can close."], "caution": "Some of these results are doubtful; see the notes after them.", "structure": {"cell": {"a": 5.767, "c": 11.493}, "sites": [["Cu", "2a", 0, 0, 0], ["Mg", "4d", 0, 0.5, 0.25], ["Al", "2b", 0, 0, 0.5], ["Se", "8i", 0.2457, 0.2457, 0.3844]], "relaxed_in": "r²SCAN", "starting_structure": "a calculated one from the Alexandria database"}, "values": {"net_doping_per_cm3": [1e+18, 1e+19, 1e+20, 1e+21], "seebeck_coefficient_microvolt_per_K": {"300 K": [-279, -110, -28, null], "600 K": [-369, -183, -57, null], "900 K": [-424, -233, -88, null]}, "seebeck_coefficient_with_scattering_by_density_of_states_microvolt_per_K": {"300 K": [-231, -75, -11, null], "600 K": [-317, -136, -22, null], "900 K": [-368, -178, -35, null]}, "seebeck_coefficient_by_axis_microvolt_per_K": {"a": {"300 K": [-279, -110, -28, null], "600 K": [-369, -182, -57, null], "900 K": [-424, -233, -88, null]}, "c": {"300 K": [-280, -111, -29, null], "600 K": [-370, -183, -58, null], "900 K": [-425, -234, -89, null]}}, "conductivity_over_relaxation_time_1e18_per_ohm_m_s": {"300 K": [0.15, 1.4, 11, null], "600 K": [0.14, 1.3, 11, null], "900 K": [0.13, 1.3, 11, null]}, "conductivity_over_relaxation_time_by_axis_1e18_per_ohm_m_s": {"a": {"300 K": [0.15, 1.4, 11, null], "600 K": [0.14, 1.3, 11, null], "900 K": [0.13, 1.3, 11, null]}, "c": {"300 K": [0.15, 1.4, 12, null], "600 K": [0.14, 1.4, 11, null], "900 K": [0.13, 1.3, 11, null]}}, "fermi_level_above_the_conduction_band_bottom_eV": {"300 K": [-0.01, 0.08, 0.37, null], "600 K": [-0.09, 0.05, 0.36, null], "900 K": [-0.19, 0.01, 0.34, null]}, "conductivity_mass_in_electron_masses": {"300 K": [0.19, 0.2, 0.25, null], "600 K": [0.2, 0.21, 0.25, null], "900 K": [0.22, 0.22, 0.26, null]}, "seebeck_mass_in_electron_masses": {"300 K": [0.19, 0.19, 0.2, null], "600 K": [0.19, 0.19, 0.21, null], "900 K": [0.19, 0.2, 0.22, null]}, "highest_power_factor_over_relaxation_time_1e10_W_per_m_K2_s": {"300 K": 1.7, "600 K": 4.8, "900 K": 9.6}, "doping_at_that_power_factor_per_cm3": {"300 K": 7e+18, "600 K": 2e+19, "900 K": 2e+20}, "seebeck_coefficient_at_that_power_factor_microvolt_per_K": {"300 K": -132, "600 K": -135, "900 K": -73}, "with_a_coefficient_of_at_least_100_microvolt_per_K": {"highest_power_factor_over_relaxation_time_1e10_W_per_m_K2_s": {"900 K": 8.7}, "doping_at_that_power_factor_per_cm3": {"900 K": 4e+19}, "seebeck_coefficient_at_that_power_factor_microvolt_per_K": {"900 K": -130}}, "gap_of_these_bands_eV": 2.68}, "ground_state": {"method": "r²SCAN", "program": "dft", "energy_above_hull_meV_per_atom": 18, "magnetic_order": "none"}, "notes_on_the_results": {"notes": ["The bands are r²SCAN's, corrected by a fit to HSE06's own levels at 67 k-points. Near the edges the fit misses a point that is left out of it by about 10 meV, on average.", "The bands have a gap of 2.68 eV, against a gap of 1.92 eV in r²SCAN with spin–orbit coupling.", "Within 0.3 eV of their bottom, the conduction bands have minima at Γ (one valley). Near the valence band's top the fit misses one of HSE06's own levels by 29 meV.", "A null Seebeck coefficient at one doping is where the Fermi level would lie over 0.5 eV beyond the gap, which wasn't calculated.", "The highest power factor is sought among the dopings of 10¹⁷ to 10²¹ per cm³ that give the coefficient the carriers' own sign, and leave the Fermi level within 0.5 eV of the gap. At 900 K it is still rising at one of those limits. At 900 K its coefficient is under 100 μV/K in size, so the carriers' own conduction of heat would leave a poor thermoelectric."], "on_the_method": {"known_error": "In our only tests with gaps over 1 eV in r²SCAN, on three oxides and TiCoSb, whose gaps reach 2.2 eV, it fell short of all 14 measured coefficients, typically by a third."}}, "run_times": {"this_property": ["r²SCAN+SOC single point with band energies, 3 runs (8 atoms, 75 k-points): from 18 s (bands at 19 k-points) to 23 s (bands at 73 k-points) on 16 vCPUs (AMD EPYC), summing to 61 s.", "r²SCAN+SOC single point with band energies, 4 runs (8 atoms, 75 k-points): from 16 s (bands at 5 k-points) to 32 s (bands at 12 k-points) on 4 vCPUs (AMD EPYC), summing to 93 s.", "Gaussian-process model of a hybrid's correction to the bands, 4 runs: 1 to 3 s each on 4 vCPUs (Intel Xeon), summing to 7 s.", "HSE06+SOC single point with band energies, 3 runs (8 atoms, 16 k-points, light settings): from 3.3 min (bands at 19 k-points) to 3.6 min (bands at 24 k-points) on 16 vCPUs (AMD EPYC), summing to 10 min.", "BoltzTraP2, band interpolation and Boltzmann transport (8 atoms, 12 bands, 111 irreducible k-points): 9 s on 4 vCPUs (Intel Xeon).", "BoltzTraP2, band interpolation and search for valleys (8 atoms, 12 bands, 111 irreducible k-points): 8 s on 4 vCPUs (Intel Xeon).", "Together these used 3.2 vCPU-hours."]}}